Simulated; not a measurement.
{"material": "amorphous Si₂Ta₂O₉ on Ge", "family": "amorphous insulators on silicon, germanium and other cubic channels", "design": {"channel": "Ge", "host": "Si", "guest": "Ta", "share": 0.5, "nitrogen": 0}, "what": "one cell of amorphous Si₂Ta₂O₉", "formula": "Ta16O72Si16", "method": "Quenched from the melt with the learned potential PET-MAD, which also gave the vibrations, and relaxed with its cell in r²SCAN (our DFT code). The gap with vibrations is from one snapshot, so its difference from the gap at rest is noisy. A gap is at Γ. It passes over one filled level for every 20 anions, and up to as many empty ones that are spread over fewer than ten atoms. The optical permittivity is from r²SCAN in VASP.", "check_against_measurements": {"summary": "This method failed its check, against internal photoemission from one group on 12 channels and photoemission from seven groups on silicon. Between channels, a change in the insulator's conduction edge over the channel's valence edge was 0.68 eV off (root mean square), where 0.5 was allowed and predicting no change gives 0.70. A change of insulator was 0.69 eV off for electrons, against 0.64, and 0.87 for holes, against 0.92. Without silica, both were about twice as far off as predicting no change. Against internal photoemission, the conduction edges of insulators other than silica lay 0.5 eV too low on silicon, on average, and 0.5 eV too high on germanium. Barriers for holes were 0.7 eV too high on average, and Al₂O₃'s and HfO₂'s on silicon 0.9 to 2.3 eV too high. Nine of the alloy channels weren't compared, SiGe among them. The channel's gap, which the barrier for electrons subtracts, is unchecked, as are the density, the permittivity and the bonds.", "properties": {}}, "caveats": ["By our own rule, a cell is partly crystallised if its cations' strongest Bragg peak is over half a perfect crystal's. Glassy ones have 0.15 to 0.4 of it, and some lie between.", "The hybrid's gaps of these glasses can miss those of real films by about 2 eV either way. Silica's is 9.9 eV against a measured 8.9 (Afanas'ev and Stesmans, 2000)."], "quench_ps": 13.8, "partly_crystallised": false, "density_g_cm3": 4.215, "optical_permittivity_zz": 2.763, "gap_ev": {"r2scan": 4.291, "hse06": 5.408, "dielectric_dependent_pbe0": 7.269, "dielectric_dependent_pbe0_with_vibrations": 7.24}, "cations": {"Si": {"anions_around": 4.0, "median_bond_angstrom": 1.622}, "Ta": {"anions_around": 5.188, "median_bond_angstrom": 1.925}}, "largest_force_left_ev_angstrom": 0.05, "structure_from_learned_potential": {"lattice_angstrom": [[12.04, 0.0, 0.0], [0.0, 12.04, 0.0], [0.0, 0.0, 12.04]], "sites_fractional": [["Si", 0.3513, 0.0779, 0.3535], ["O", 0.907, 0.1221, 0.7153], ["O", 0.8243, 0.4119, 0.6436], ["Si", 0.8048, 0.291, 0.9966], ["O", 0.4008, 0.1969, 0.3182], ["O", 0.8734, 0.3687, 0.9029], ["O", 0.4007, 0.0508, 0.0519], ["O", 0.6473, 0.2662, 0.7525], ["O", 0.4851, 0.6591, 0.421], ["O", 0.0006, 0.7577, 0.9404], ["O", 0.2958, 0.022, 0.2429], ["O", 0.9716, 0.0743, 0.9242], ["O", 0.2371, 0.8039, 0.7664], ["O", 0.6045, 0.6834, 0.793], ["Ta", 0.8309, 0.0616, 0.8422], ["Si", 0.0188, 0.8477, 0.5025], ["O", 0.09, 0.2941, 0.9029], ["O", 0.1326, 0.8046, 0.5609], ["Si", 0.2972, 0.7649, 0.8791], ["Ta", 0.6226, 0.7068, 0.3556], ["O", 0.8666, 0.1958, 0.3147], ["Si", 0.5424, 0.8011, 0.1048], ["Ta", 0.1147, 0.127, 0.9531], ["O", 0.1055, 0.4651, 0.5001], ["O", 0.3507, 0.8758, 0.9409], ["O", 0.2104, 0.7076, 0.9654], ["O", 0.6438, 0.5517, 0.332], ["Ta", 0.1192, 0.725, 0.2729], ["O", 0.5201, 0.1145, 0.9016], ["O", 0.776, 0.7185, 0.3952], ["O", 0.0611, 0.5443, 0.9498], ["O", 0.601, 0.4131, 0.504], ["Ta", 0.2895, 0.9339, 0.1172], ["Si", 0.1532, 0.1764, 0.4406], ["O", 0.1834, 0.9999, 0.0176], ["O", 0.2681, 0.1994, 0.9541], ["O", 0.3955, 0.6786, 0.8526], ["O", 0.7435, 0.2372, 0.5187], ["Ta", 0.9942, 0.2406, 0.2227], ["Si", 0.814, 0.2742, 0.4091], ["O", 0.2639, 0.6521, 0.6146], ["Si", 0.6154, 0.9504, 0.7023], ["Ta", 0.6868, 0.3506, 0.6248], ["Ta", 0.4901, 0.9684, 0.9394], ["O", 0.4399, 0.2787, 0.1213], ["O", 0.2541, 0.0859, 0.4453], ["Si", 0.8295, 0.6869, 0.5131], ["O", 0.3984, 0.8262, 0.5281], ["O", 0.5349, 0.5188, 0.9185], ["Ta", 0.0151, 0.4169, 0.8679], ["Ta", 0.9474, 0.7939, 0.8003], ["Si", 0.7052, 0.7153, 0.7132], ["Ta", 0.9681, 0.4477, 0.5621], ["O", 0.3047, 0.3893, 0.2521], ["O", 0.5196, 0.3773, 0.2997], ["O", 0.4525, 0.3178, 0.8801], ["O", 0.0791, 0.1548, 0.3308], ["O", 0.5936, 0.8451, 0.4308], ["O", 0.9097, 0.5799, 0.5057], ["O", 0.2107, 0.2963, 0.4292], ["O", 0.3054, 0.5315, 0.4275], ["O", 0.1371, 0.0975, 0.7846], ["O", 0.2539, 0.7426, 0.3601], ["O", 0.6909, 0.8434, 0.6768], ["O", 0.8424, 0.9075, 0.8614], ["O", 0.6207, 0.4659, 0.7253], ["O", 0.6838, 0.3515, 0.9827], ["Ta", 0.0427, 0.0641, 0.6657], ["O", 0.7784, 0.1664, 0.9472], ["O", 0.6142, 0.7583, 0.2085], ["O", 0.42, 0.8384, 0.145], ["O", 0.8237, 0.6986, 0.7766], ["O", 0.5947, 0.9123, 0.0405], ["O", 0.5433, 0.7112, 0.007], ["O", 0.0254, 0.804, 0.372], ["O", 0.0278, 0.4355, 0.7161], ["O", 0.0174, 0.9154, 0.7321], ["O", 0.0147, 0.9781, 0.5254], ["O", 0.0586, 0.676, 0.1297], ["O", 0.8763, 0.29, 0.1081], ["O", 0.449, 0.0008, 0.3995], ["O", 0.0725, 0.1792, 0.0993], ["Si", 0.4142, 0.3127, 0.2515], ["Ta", 0.5923, 0.3832, 0.8555], ["O", 0.5465, 0.9852, 0.5933], ["O", 0.5248, 0.913, 0.7976], ["O", 0.9243, 0.3378, 0.462], ["O", 0.7249, 0.6547, 0.5939], ["Si", 0.494, 0.9131, 0.4906], ["O", 0.1232, 0.5763, 0.308], ["Si", 0.622, 0.4253, 0.3706], ["Si", 0.172, 0.7347, 0.6689], ["Ta", 0.3388, 0.6815, 0.4741], ["Si", 0.5205, 0.647, 0.8911], ["O", 0.908, 0.7882, 0.5577], ["O", 0.0929, 0.1729, 0.5619], ["O", 0.1907, 0.8322, 0.176], ["O", 0.7359, 0.3605, 0.3415], ["Si", 0.0848, 0.6699, 0.9997], ["O", 0.0576, 0.6927, 0.7293], ["O", 0.6957, 0.0421, 0.7569], ["Ta", 0.1957, 0.4383, 0.3614], ["Ta", 0.4128, 0.2075, 0.9866], ["O", 0.0652, 0.3682, 0.2623]]}, "structure_after_r2scan": {"lattice_angstrom": [[12.239, -0.117, -0.099], [-0.117, 12.291, -0.121], [-0.099, -0.121, 11.78]], "sites_fractional": [["Si", 0.3477, 0.0821, 0.3598], ["O", 0.9055, 0.1107, 0.7095], ["O", 0.8265, 0.4183, 0.6424], ["Si", 0.8115, 0.2948, 0.99], ["O", 0.3997, 0.198, 0.3254], ["O", 0.8816, 0.3662, 0.895], ["O", 0.3983, 0.0491, 0.054], ["O", 0.6508, 0.2707, 0.754], ["O", 0.4878, 0.6553, 0.4433], ["O", 0.01, 0.7576, 0.9367], ["O", 0.2927, 0.0241, 0.2461], ["O", 0.9751, 0.0792, 0.9233], ["O", 0.2366, 0.8033, 0.7666], ["O", 0.6073, 0.6803, 0.7963], ["Ta", 0.8352, 0.0596, 0.8427], ["Si", 0.0207, 0.8428, 0.4988], ["O", 0.0965, 0.2928, 0.9019], ["O", 0.1334, 0.8036, 0.5581], ["Si", 0.3008, 0.7628, 0.8775], ["Ta", 0.6173, 0.7051, 0.3672], ["O", 0.8634, 0.2016, 0.3081], ["Si", 0.5334, 0.7996, 0.1125], ["Ta", 0.1191, 0.1294, 0.9517], ["O", 0.0989, 0.4748, 0.4929], ["O", 0.3506, 0.8735, 0.9437], ["O", 0.2163, 0.7024, 0.9624], ["O", 0.6395, 0.5522, 0.3401], ["Ta", 0.1251, 0.7203, 0.2697], ["O", 0.5257, 0.1076, 0.9109], ["O", 0.7714, 0.7248, 0.3943], ["O", 0.0652, 0.5446, 0.9398], ["O", 0.6022, 0.4102, 0.5061], ["Ta", 0.2861, 0.9348, 0.1176], ["Si", 0.1513, 0.1839, 0.4438], ["O", 0.1832, 0.0035, 0.0177], ["O", 0.2741, 0.1922, 0.9442], ["O", 0.3973, 0.6802, 0.8454], ["O", 0.7461, 0.2431, 0.5143], ["Ta", 0.9947, 0.2442, 0.2209], ["Si", 0.81, 0.2808, 0.401], ["O", 0.2588, 0.6521, 0.6148], ["Si", 0.6141, 0.9457, 0.7092], ["Ta", 0.6916, 0.352, 0.6255], ["Ta", 0.4912, 0.9652, 0.9496], ["O", 0.4371, 0.273, 0.1238], ["O", 0.2507, 0.0972, 0.4495], ["Si", 0.8281, 0.6893, 0.5115], ["O", 0.392, 0.8277, 0.5302], ["O", 0.5305, 0.5195, 0.9172], ["Ta", 0.0229, 0.4118, 0.8634], ["Ta", 0.95, 0.7962, 0.7976], ["Si", 0.7044, 0.7167, 0.7153], ["Ta", 0.9651, 0.4555, 0.5575], ["O", 0.3012, 0.3804, 0.2543], ["O", 0.5139, 0.3794, 0.3011], ["O", 0.4621, 0.3108, 0.882], ["O", 0.0761, 0.1614, 0.3316], ["O", 0.5818, 0.8462, 0.4295], ["O", 0.9035, 0.5839, 0.5028], ["O", 0.2047, 0.3042, 0.4396], ["O", 0.3057, 0.5316, 0.4281], ["O", 0.1353, 0.0949, 0.7818], ["O", 0.2609, 0.7363, 0.3565], ["O", 0.6862, 0.841, 0.6801], ["O", 0.8504, 0.9087, 0.8626], ["O", 0.6271, 0.4661, 0.7279], ["O", 0.6945, 0.3577, 0.9815], ["Ta", 0.0408, 0.0597, 0.6603], ["O", 0.7842, 0.1711, 0.9426], ["O", 0.5986, 0.7483, 0.2168], ["O", 0.4149, 0.842, 0.15], ["O", 0.8237, 0.7041, 0.776], ["O", 0.5917, 0.9086, 0.0545], ["O", 0.5346, 0.7121, 0.0096], ["O", 0.0269, 0.7931, 0.3677], ["O", 0.0313, 0.4282, 0.7088], ["O", 0.0209, 0.913, 0.7281], ["O", 0.0187, 0.9721, 0.5161], ["O", 0.0644, 0.672, 0.1239], ["O", 0.8831, 0.2963, 0.1044], ["O", 0.4399, 0.0046, 0.4092], ["O", 0.0762, 0.1835, 0.0989], ["Si", 0.4103, 0.3096, 0.2552], ["Ta", 0.5953, 0.3867, 0.8587], ["O", 0.5435, 0.9805, 0.6002], ["O", 0.5275, 0.9081, 0.8062], ["O", 0.9189, 0.3492, 0.4522], ["O", 0.7225, 0.659, 0.5906], ["Si", 0.4866, 0.9133, 0.4934], ["O", 0.1334, 0.5734, 0.2985], ["Si", 0.6192, 0.4261, 0.3707], ["Si", 0.1691, 0.7344, 0.6674], ["Ta", 0.3399, 0.6801, 0.4783], ["Si", 0.5182, 0.6459, 0.8903], ["O", 0.9103, 0.7882, 0.5574], ["O", 0.0859, 0.1722, 0.5623], ["O", 0.19, 0.8324, 0.175], ["O", 0.7282, 0.3614, 0.3343], ["Si", 0.0907, 0.6677, 0.9916], ["O", 0.0553, 0.693, 0.7237], ["O", 0.6965, 0.0373, 0.7623], ["Ta", 0.1953, 0.4395, 0.3613], ["Ta", 0.4161, 0.2017, 0.9846], ["O", 0.0662, 0.3698, 0.2618]]}, "run_times": ["r²SCAN and HSE06 on the channel's crystal in our DFT code (8 atoms): 44 s on 16 vCPUs (Intel Xeon).", "melt, quench and vibrations of the glass with PET-MAD, 6 runs (104 atoms): 1,718 to 2,191 s each on 4 vCPUs (AMD EPYC).", "r²SCAN relaxation of the glass in our DFT code, 6 runs (104 atoms): 182 to 539 s each on 16 vCPUs (AMD EPYC, Intel Xeon).", "levels of the glass in our DFT code, once with HSE06 and twice with dielectric-dependent PBE0, 6 runs (104 atoms): 229 to 577 s each on 16 vCPUs (AMD EPYC, Intel Xeon).", "melt and quench of the insulator on the channel with PET-MAD, 10 runs (234 atoms): 741 to 1,506 s each on 16 vCPUs (AMD EPYC, Intel Xeon).", "r²SCAN relaxation of the stack in our DFT code, 10 runs (234 atoms): 200 to 891 s each on 16 vCPUs (AMD EPYC, Intel Xeon)."]}